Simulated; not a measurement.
{"formula": "Ag12GaAl6", "space_group": "R-3", "property": "Bader charges", "method": {"name": "r²SCAN, with Bader's analysis of the density", "program": "our DFT code", "known_error": "In our tests on over 100 crystals, our DFT code's and VASP's mean charges of an element differed by 0.01 e in the median, and by about 0.3 e at most, in perchlorates, where our DFT code's match a calculation with all the electrons."}, "notes": ["Sites are numbered by element in the order of the structure's list, and are given only where an element's atoms differ by 0.05 e or more.", "A Bader charge is not an oxidation state: in a salt it's usually smaller, and in an alloy it also counts how the atoms share the space.", "Our own script averages the atoms' charges, and gives any maximum of the density on a bond between two like atoms of a non-metal or metalloid to those atoms.", "Electrons between the atoms, as in an electride, count as an atom's unless the density has a maximum there."], "values": {"mean_charges_e": {"Ag": -0.44, "Ga": 0.24, "Al": 0.84}, "charges_of_unlike_sites_e": {"Ag1": -0.39, "Ag2": -0.5}, "mean_basin_volumes_Å3": {"Ag": 18.6, "Ga": 15.6, "Al": 12.4}}, "structure": {"cell": {"a": 12.45, "c": 7.009}, "sites": [["Ag", "18f", 0.0115, 0.1392, 0.666], ["Ag", "18f", 0.066, 0.563, 0.6707], ["Ga", "3a", 0, 0, 0], ["Al", "18f", 0.0328, 0.2781, 0.3309]], "relaxed_in": "r²SCAN", "starting_structure": "a calculated one from the Alexandria database"}, "ground_state": {"method": "r²SCAN", "program": "our DFT code", "energy_above_hull_meV_per_atom": 44, "magnetic_order": "none"}, "run_times": {"this_property": ["Our DFT code, r²SCAN single point with Bader charges (19 atoms, 7×7×7 k-mesh): 34 s on 16 vCPUs (Intel Xeon)."]}}